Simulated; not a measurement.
{"film": "amorphous Hf₂Si₂O₅N₂", "guest": "Mn", "method": "Plane-wave PAW DFT in our DFT code, at Γ, in fixed periodic cells with one added atom of the guest. Many starts were proposed by a learned potential, and r²SCAN found every structure here, with a cutoff of 330 eV, coarse grids and a held total spin. Energies are single points at those structures, with a free spin and the program's search for lower electronic states, in r²SCAN, r²SCAN+rVV10 and PBEsol at 570 eV, and in HSE06 and DD-PBE0 at 510 eV. (The cutoffs are smooth, and the program's warnings quote their upper ends, 10% higher.) Another method may prefer another site, spin or path than r²SCAN's. DD-PBE0 is PBE0 with 1/ε∞ of exact exchange, here 0.27. A full shell with a wide gap was tested for a magnetic state only in r²SCAN. There is no spin–orbit coupling, and no thermal or zero-point term. A cell's highest filled and lowest empty Kohn–Sham levels are given where they lie at the guest, shifted for its images, which can put them outside the gap.", "cells": "The film is modelled by 6 periodic cells, with no surface, which were chosen from 12 for a low energy, a wide gap and few dangling bonds. First the learned potential PET-MAD-S 1.6 quenched them from the melt at a median rate of about 70 K/ps, with springs to keep hot anions from pairing. r²SCAN, in an earlier build of our DFT code, then aged each by keeping whichever of over 100 local disturbances lowered it, and r²SCAN+rVV10 relaxed it to zero stress. This record uses 2 of them.", "check_against_measurements": "We found no measured energy of solution or charge level to check these against. Ten ions' bonds in silica, two silicate glasses and As₂Se₃ were a mean of 3.7% from those in X-ray absorption, and mostly too long, which missed our mark of 3%. The measured ions have compensating charges nearby, which these lack, and six are in a glass of another composition.", "known_errors": "Cells scatter by a median 0.14 eV, and in 10 trials another seed's first search moved the stablest energy by a mean of 0.15 eV (each about 6% of a typical one), and at worst by 0.65 eV. In cells four times as large, 9 energies at charge +1 moved by a mean of 0.02 eV (about 1%), 16 at +2 by 0.10 eV (2%), and 10 at higher charges by 0.25 eV (5%), and at worst by 0.53 eV. About a tenth of charged sites have a potential that is centred away from the guest, and can be further off. VASP's r²SCAN, at the same structures, differed from 21 energies of solution by a mean of 0.04 eV (1.5%). A search twice as hard found a site over 0.1 eV lower for 16 of 81 charges, and ended that much higher for 3. Real films have rarer and deeper sites, and other defects, than a few small cells do, and their density may differ.", "film_alone": {"atoms_in_a_cell": {"Hf": 20, "N": 20, "O": 50, "Si": 20}, "density_g_per_cm3": 6.31, "r²SCAN_permittivity_at_Γ_as_a_median_of_three_cells": {"static": 11.9, "optical": 3.76}, "gap_at_Γ_eV": {"r²SCAN": 3.48, "r²SCAN+rVV10": 3.44, "PBEsol": 3.03, "HSE06": 4.38, "DD-PBE0": 5.3}}, "definitions": "An energy of solution is that of moving one atom from its own crystal (Mn started in its antiferromagnetic tetragonal (γ) form, which in r²SCAN and r²SCAN+rVV10 slides to bcc, relaxed in each semilocal method on a dense mesh), or from the vacuum, to the lowest site found in a cell. Any electrons go to or from the middle of that method's gap. A real contact sets another Fermi level, and each eV higher adds the charge × 1 eV, so a negative energy needn't mean that the metal dissolves. A charge is the whole cell's, and needn't be the guest's oxidation state. Its images are corrected by Kumagai and Oba's scheme. Charges from 0 to +4 were tried. A learned potential relaxed over 100 starts in a cell, in its voids and its bonds, and at each charge r²SCAN relaxed the lowest few and some others. The guest replaces no atom, so a slow reaction with the film could end lower. A charge has values only if r²SCAN leaves no loose electron, hole or spin in the film in at least half of the cells, though the film's own bonds may take up or give a pair of electrons. A level under 0 or over the gap lies in a band. Two of the film's atoms count as bonded up to 0.33 Å over their covalent radii's sum, unless both are Si, Ge, B or P and they share two or more N, O or C neighbours. A bond is listed as broken or made only if their distance also changes by over 0.5 Å, and a metal's contacts with metals, Si or Ge aren't listed.", "stablest_charge_at_mid-gap": {"r²SCAN": "+2", "r²SCAN+rVV10": "+2", "PBEsol": "+2", "HSE06": "+2", "DD-PBE0": "+2"}, "its_mean_energy_of_solution_eV": {"from_its_crystal": {"r²SCAN": -0.27, "r²SCAN+rVV10": -0.47, "PBEsol": 0.7}, "from_the_free_atom": {"r²SCAN": -3.5, "r²SCAN+rVV10": -3.92, "PBEsol": -3.85, "HSE06": -3.24, "DD-PBE0": -3.31}}, "references'_moments_μB": {"the_free_atom": 5.0, "an_atom_of_its_crystal": {"r²SCAN": 3.7, "r²SCAN+rVV10": 3.7, "PBEsol": 0.9}}, "mean_charge_levels_over_the_valence_edge_eV": {"r²SCAN": {"+4/+3": -0.11, "+3/+2": 0.46, "+2/0": 2.37}, "r²SCAN+rVV10": {"+4/+3": -0.11, "+3/+2": 0.47, "+2/0": 2.35}, "PBEsol": {"+4/+3": -0.12, "+3/+2": 0.62, "+2/0": 2.18}, "HSE06": {"+4/+3": 0.26, "+3/+2": 0.67, "+2/0": 2.99}, "DD-PBE0": {"+4/+3": 0.72, "+3/+2": 1.09, "+2/0": 3.47}}, "methods_agree_on": {"the_stablest_charge": true, "the_sign_from_its_crystal": false, "the_sign_from_the_free_atom": true}, "by_charge": {"0": {"mean_from_its_crystal_eV": {"r²SCAN": 0.98, "r²SCAN+rVV10": 0.79, "PBEsol": 2.03}, "mean_from_the_free_atom_eV": {"r²SCAN": -2.24, "r²SCAN+rVV10": -2.66, "PBEsol": -2.52, "HSE06": -1.64, "DD-PBE0": -1.67}, "r²SCAN_lowest_sites": {"cell 1": {"from_its_crystal_eV": 1.02, "film's_bonds_changed": {"broken": {"Hf–O": 3, "Hf–N": 2, "Si–O": 1}, "made": {"Hf–N": 2, "Hf–O": 6}}, "neighbours_Å": "O 1.96, O 2.13, N 2.15, O 2.34, N 2.63", "guest's_Bader_charge_e": 1.45, "cell's_moment_μB": 5.0, "guest's_Hirshfeld_moment_μB": 4.5, "atoms_within_3.6_Å_of_the_guest_xyz": "O -0.71 1.82 0.17; O 2.07 0.43 -0.27; N -1.15 0.01 -1.82; O 1.07 -1.99 0.61; N -2.07 -1.61 0.16; Si -1.83 -1.55 -1.56; Hf -0.68 -3.00 0.58; O -0.70 -1.84 2.44; Hf 2.68 -1.52 -0.69; N 1.78 0.15 2.73; O -0.68 -2.80 -1.52; O 1.66 -1.67 -2.33; Si -0.40 0.39 -3.35; Hf -2.24 2.07 -1.56; Si -1.31 3.03 1.05; O -3.47 0.57 0.05"}, "cell 2": {"from_its_crystal_eV": 0.94, "film's_bonds_changed": {"broken": {"Hf–O": 1}, "made": {"Hf–O": 1}}, "neighbours_Å": "O 2.11, O 2.14, O 2.25, Hf 3.10, Hf 3.20", "guest's_Bader_charge_e": 0.62, "cell's_moment_μB": 5.0, "guest's_Hirshfeld_moment_μB": 4.65, "highest_filled_level": {"over_the_film's_valence_edge_eV": 1.62, "share_on_the_guest": 0.36}, "lowest_empty_level": {"over_the_film's_valence_edge_eV": 3.08, "share_on_the_guest": 0.37}, "atoms_within_3.6_Å_of_the_guest_xyz": "O 0.40 1.89 -0.85; O 0.09 1.36 1.65; O -1.60 0.50 -1.50; Si -0.91 1.99 -1.76; O -2.30 0.49 1.63; Si -1.17 1.08 2.62; O 2.65 1.55 0.15; Hf 1.45 -2.54 1.04; Hf 2.95 -0.19 -1.23; O 2.89 -1.16 0.81; Hf 1.24 2.92 0.92; Si -2.06 -0.76 -2.51; N -0.54 -1.02 -3.32"}}}, "+1": {"mean_from_its_crystal_eV": {"r²SCAN": 0.57, "r²SCAN+rVV10": 0.39, "PBEsol": 1.56}, "mean_from_the_free_atom_eV": {"r²SCAN": -2.65, "r²SCAN+rVV10": -3.07, "PBEsol": -2.99, "HSE06": -2.15, "DD-PBE0": -2.19}, "r²SCAN_lowest_sites": {"cell 1": {"from_its_crystal_eV": 0.56, "charge_correction_in_that_eV": 0.17, "film's_bonds_changed": "none", "neighbours_Å": "O 2.09, O 2.10, N 2.10, O 2.57", "guest's_Bader_charge_e": 1.11, "cell's_moment_μB": 4.0, "guest's_Hirshfeld_moment_μB": 4.03, "highest_filled_level": {"over_the_film's_valence_edge_eV": 1.91, "share_on_the_guest": 0.47}, "atoms_within_3.6_Å_of_the_guest_xyz": "O 0.23 0.49 2.02; O -0.69 -1.23 -1.55; N 1.79 0.15 -1.10; O -1.77 -1.44 1.19; O -0.43 1.95 -1.85; O -2.52 0.88 -0.56; Hf -0.20 -2.77 -0.27; Si 1.56 1.44 2.22; Si 3.08 0.78 -0.21; N 2.80 0.60 1.45; Si -2.01 1.78 -1.84; Hf -1.17 -0.76 3.00; Hf 1.52 1.68 -2.48; O 1.74 -2.76 -0.78; Hf 1.82 -1.46 -2.45; O 1.50 2.88 1.47"}, "cell 2": {"from_its_crystal_eV": 0.57, "charge_correction_in_that_eV": 0.19, "film's_bonds_changed": {"broken": {"Hf–O": 1}, "made": {"Hf–O": 1}}, "neighbours_Å": "O 2.10, O 2.11, O 2.20, O 2.54, Hf 3.33, Hf 3.60", "guest's_Bader_charge_e": 0.96, "cell's_moment_μB": 6.0, "guest's_Hirshfeld_moment_μB": 5.01, "highest_filled_level": {"over_the_film's_valence_edge_eV": 0.79, "share_on_the_guest": 0.42}, "lowest_empty_level": {"over_the_film's_valence_edge_eV": 2.42, "share_on_the_guest": 0.31}, "atoms_within_3.6_Å_of_the_guest_xyz": "O 0.29 1.36 1.57; O 0.57 1.81 -0.93; O -1.42 0.48 -1.60; O -2.03 0.41 1.47; Si -0.71 1.95 -1.88; Si -0.98 1.06 2.53; O 3.00 -1.13 0.56; O 2.87 1.54 -0.06; Si -1.85 -0.78 -2.63; Hf 1.72 -2.66 1.01; Hf 1.46 2.88 0.78; O -2.98 -1.71 0.44; Si -3.42 -0.23 0.91; N -1.74 -2.38 -1.97; N -0.29 -1.02 -3.40; Hf 3.29 -0.19 -1.44"}}}, "+2": {"mean_from_its_crystal_eV": {"r²SCAN": -0.27, "r²SCAN+rVV10": -0.47, "PBEsol": 0.7}, "mean_from_the_free_atom_eV": {"r²SCAN": -3.5, "r²SCAN+rVV10": -3.92, "PBEsol": -3.85, "HSE06": -3.24, "DD-PBE0": -3.31}, "r²SCAN_lowest_sites": {"cell 1": {"from_its_crystal_eV": -0.47, "charge_correction_in_that_eV": 0.39, "film's_bonds_changed": {"broken": {"Hf–O": 2, "Hf–N": 2}, "made": {"Hf–O": 3, "Hf–N": 1}}, "neighbours_Å": "N 2.06, O 2.10, O 2.12, N 2.24", "guest's_Bader_charge_e": 1.46, "cell's_moment_μB": 5.0, "guest's_Hirshfeld_moment_μB": 4.5, "highest_filled_level": {"over_the_film's_valence_edge_eV": 0.09, "share_on_the_guest": 0.46}, "atoms_within_3.6_Å_of_the_guest_xyz": "N 0.71 1.93 -0.12; O -1.74 -0.13 1.17; O 1.00 -1.58 1.00; N -1.33 0.05 -1.80; O -0.16 -2.42 -1.55; O 1.39 0.85 2.40; Si -1.56 -1.65 -2.06; O 2.03 -1.13 -2.03; Si -0.18 3.01 0.81; Hf 2.59 1.54 0.85; O -1.25 2.31 1.88; Hf -3.23 0.12 -0.37; Si -0.85 1.34 -2.87; Hf 0.72 -3.24 0.11; Si -2.26 1.01 2.22; O 2.97 1.05 -1.10; O 0.88 1.12 -3.05; N -2.78 -2.05 -0.94"}, "cell 2": {"from_its_crystal_eV": -0.08, "charge_correction_in_that_eV": 0.57, "film's_bonds_changed": "none", "neighbours_Å": "O 2.05, O 2.09, O 2.18, O 2.23, N 2.26, O 2.47", "guest's_Bader_charge_e": 1.48, "cell's_moment_μB": 5.0, "guest's_Hirshfeld_moment_μB": 4.42, "highest_filled_level": {"over_the_film's_valence_edge_eV": 0.15, "share_on_the_guest": 0.54}, "atoms_within_3.6_Å_of_the_guest_xyz": "O -0.88 -1.84 0.20; O -0.18 0.86 -1.89; O 1.57 -0.74 1.32; O -1.98 0.93 0.45; N 1.19 1.83 0.61; O -0.72 -0.23 2.35; O 0.91 -1.45 -2.13; Si 1.12 0.14 -2.56; Hf 1.01 1.05 2.55; Si -2.26 0.25 1.90; Hf -1.82 2.09 -1.22; Si 2.62 1.59 -0.36; N 2.54 0.70 -1.85; Hf 0.27 -3.14 -0.97; Hf 0.55 -2.15 2.51"}}}, "+3": {"mean_from_its_crystal_eV": {"r²SCAN": 1.01, "r²SCAN+rVV10": 0.78, "PBEsol": 1.6}, "mean_from_the_free_atom_eV": {"r²SCAN": -2.22, "r²SCAN+rVV10": -2.67, "PBEsol": -2.95, "HSE06": -1.72, "DD-PBE0": -1.75}, "r²SCAN_lowest_sites": {"cell 1": {"from_its_crystal_eV": 1.11, "charge_correction_in_that_eV": 0.86, "film's_bonds_changed": {"broken": {"Hf–O": 3, "Hf–N": 2}, "made": {"Hf–O": 4, "Hf–N": 1}}, "neighbours_Å": "N 1.93, N 1.99, O 1.99, O 2.05", "guest's_Bader_charge_e": 1.65, "cell's_moment_μB": 4.0, "guest's_Hirshfeld_moment_μB": 3.74, "lowest_empty_level": {"over_the_film's_valence_edge_eV": 0.25, "share_on_the_guest": 0.48}, "atoms_within_3.6_Å_of_the_guest_xyz": "N 0.74 1.78 -0.08; N -1.09 0.00 -1.66; O 1.12 -1.28 1.04; O -1.65 -0.17 1.21; O 0.01 -2.55 -1.30; Si -1.37 -1.77 -1.89; O 1.54 0.85 2.45; Si -0.13 2.92 0.86; O 2.15 -1.17 -2.03; O -1.09 2.22 2.01; Si -0.71 1.33 -2.81; Hf 2.70 1.48 0.85; Hf -3.18 0.04 -0.32; Si -2.17 0.97 2.28; Hf 1.21 -3.07 0.38; O 1.00 1.10 -3.03; O 3.06 1.01 -1.11; N -2.67 -2.13 -0.86"}, "cell 2": {"from_its_crystal_eV": 0.91, "charge_correction_in_that_eV": 1.11, "film's_bonds_changed": {"broken": {"Hf–O": 2, "Si–O": 1}, "made": {"Si–O": 1}}, "neighbours_Å": "O 1.92, O 1.93, O 1.97, N 2.12, O 2.14, O 2.30", "guest's_Bader_charge_e": 1.78, "cell's_moment_μB": 4.0, "guest's_Hirshfeld_moment_μB": 3.67, "highest_filled_level": {"over_the_film's_valence_edge_eV": -0.86, "share_on_the_guest": 0.46}, "lowest_empty_level": {"over_the_film's_valence_edge_eV": 0.82, "share_on_the_guest": 0.53}, "atoms_within_3.6_Å_of_the_guest_xyz": "O -0.82 -1.72 -0.24; O -0.24 -0.30 1.89; O -0.05 0.64 -1.86; N 1.23 1.69 0.38; O -1.91 0.95 0.17; O 1.86 -1.08 0.83; Hf 1.07 1.09 2.42; Si 1.22 0.03 -2.73; Hf -1.70 2.08 -1.51; O 1.08 -1.58 -2.43; Si 2.70 1.51 -0.57; Hf 0.73 -2.17 2.29; Si -3.06 0.67 1.29; Hf 0.36 -3.17 -1.22; N 2.66 0.61 -2.05"}}}, "+4": {"mean_from_its_crystal_eV": {"r²SCAN": 2.86, "r²SCAN+rVV10": 2.62, "PBEsol": 3.23}, "mean_from_the_free_atom_eV": {"r²SCAN": -0.37, "r²SCAN+rVV10": -0.84, "PBEsol": -1.32, "HSE06": 0.21, "DD-PBE0": 0.18}, "r²SCAN_lowest_sites": {"cell 1": {"from_its_crystal_eV": 2.87, "charge_correction_in_that_eV": 1.33, "film's_bonds_changed": {"broken": {"Hf–O": 3, "Hf–N": 2}, "made": {"Hf–O": 4, "Hf–N": 1}}, "neighbours_Å": "N 1.93, N 1.99, O 1.99, O 2.04", "guest's_Bader_charge_e": 1.66, "cell's_moment_μB": 5.0, "guest's_Hirshfeld_moment_μB": 3.73, "lowest_empty_level": {"over_the_film's_valence_edge_eV": 0.1, "share_on_the_guest": 0.48}, "atoms_within_3.6_Å_of_the_guest_xyz": "N 0.74 1.78 -0.08; N -1.09 0.01 -1.66; O 1.15 -1.29 1.00; O -1.64 -0.17 1.20; O 0.00 -2.54 -1.30; Si -1.37 -1.75 -1.89; O 1.54 0.85 2.44; Si -0.12 2.92 0.87; Hf 2.70 1.45 0.83; O -1.08 2.22 2.01; Si -0.68 1.33 -2.82; Hf -3.18 0.05 -0.32; O 2.17 -1.24 -2.09; Si -2.16 0.97 2.28; Hf 1.23 -3.10 0.37; O 3.04 0.98 -1.13; O 1.02 1.07 -3.05; N -2.68 -2.11 -0.87"}, "cell 2": {"from_its_crystal_eV": 2.84, "charge_correction_in_that_eV": 1.88, "film's_bonds_changed": {"broken": {"Hf–O": 3, "Hf–N": 1}, "made": {"Hf–O": 3}}, "neighbours_Å": "N 1.77, O 1.83, O 1.97, N 2.00, O 2.25", "guest's_Bader_charge_e": 1.77, "cell's_moment_μB": 3.0, "guest's_Hirshfeld_moment_μB": 2.95, "lowest_empty_level": {"over_the_film's_valence_edge_eV": -0.1, "share_on_the_guest": 0.45}, "atoms_within_3.6_Å_of_the_guest_xyz": "N 0.49 1.70 -0.09; O 0.25 -1.23 -1.34; O -1.79 0.77 -0.31; N 1.71 -0.26 1.01; O -1.39 -1.49 0.96; Si 2.04 1.44 0.59; Hf -2.68 -0.97 -0.52; Hf -1.43 2.79 0.18; Si 3.11 -0.68 0.05; Si 1.49 -2.11 -2.00; O 0.35 0.27 3.36; Hf 1.45 -1.34 2.94; N 3.42 1.00 -0.31"}}}}, "doubts": ["Some of these results are doubtful; see the notes after them."], "notes_on_the_results": {"doubts": ["At charge +4 in cell 1, in r²SCAN, r²SCAN+rVV10, PBEsol and HSE06, a hole lies in the film, or in a new bond between its anions.", "At charge +4 in cell 1, in DD-PBE0, much of the spin lies in the film, away from the guest.", "At charge +4 in cell 1, the state in r²SCAN, r²SCAN+rVV10, PBEsol, HSE06 and DD-PBE0 has a moment of about 5 μB, but the structure was found with 3.", "At charge +4, the cells' sites rank quite differently in PBEsol than in r²SCAN, so the mean there is probably too high, and its levels unsure."]}, "run_times": ["the guest's starting places, by geometry alone, 2 runs: 8 to 9 s each on 4 vCPUs (AMD EPYC 9755).", "relaxations with a learned potential, and not DFT, 20 runs (111 atoms): 4 to 30 s each on one shared H100.", "relaxations at each charge, in r²SCAN at the searches' cutoff, in our DFT code, 2 runs (111 atoms): 292 to 354 s each on one H100.", "single points in r²SCAN, then r²SCAN+rVV10, then PBEsol, with the search for lower states, in our DFT code, 12 runs (110 to 111 atoms): 100 to 632 s each on 8 vCPUs (AMD EPYC, AMD EPYC 9755).", "single points in HSE06, then DD-PBE0, with the search for lower states, in our DFT code, 2 runs (110 atoms): 17 to 23 s each on one H200.", "relaxations at each charge, in r²SCAN at the searches' cutoff, in our DFT code (111 atoms): 3,493 s on 4 vCPUs (AMD EPYC 9755).", "single points in HSE06, then DD-PBE0, with the search for lower states, in our DFT code, 10 runs (111 atoms): 38 to 70 s each on one H100.", "relaxations of the film with the guest taken out, in r²SCAN at the searches' cutoff, in our DFT code, 2 runs (110 atoms): 834 to 864 s each on 4 vCPUs (AMD EPYC 9755).", "single points in r²SCAN, with the search for lower states, in our DFT code, 2 runs (110 atoms): 129 to 315 s each on 8 vCPUs (AMD EPYC 9755).", "the free atom in r²SCAN, in our DFT code (1 atoms): 28 s on 8 vCPUs (AMD EPYC).", "the free atom in r²SCAN+rVV10, in our DFT code (1 atoms): 37 s on 8 vCPUs (AMD EPYC).", "the free atom in PBEsol, in our DFT code (1 atoms): 21 s on 8 vCPUs (AMD EPYC).", "the free atom in HSE06, in our DFT code (1 atoms): 31 s on 8 vCPUs (AMD EPYC).", "the free atom in DD-PBE0, in our DFT code (1 atoms): 84 s on 8 vCPUs (Intel Xeon Platinum 8259CL).", "the guest's own crystal, relaxed in r²SCAN, in our DFT code (2 atoms): 22 s on 8 vCPUs (AMD EPYC).", "the guest's own crystal, relaxed in r²SCAN+rVV10, in our DFT code (2 atoms): 30 s on 8 vCPUs (AMD EPYC).", "the guest's own crystal, relaxed in PBEsol, in our DFT code (2 atoms): 14 s on 8 vCPUs (AMD EPYC)."]}